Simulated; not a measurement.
{"formula": "La2YMg3Ir2Pt", "space_group": "Amm2", "property": "Bader charges", "method": {"name": "r²SCAN, with Bader's analysis of the density", "program": "our DFT code", "known_error": "In our tests on over 100 crystals, our DFT code's and VASP's mean charges of an element differed by 0.01 e in the median, and by about 0.3 e at most, in perchlorates, where our DFT code's match a calculation with all the electrons."}, "notes": ["A Bader charge is not an oxidation state: in a salt it's usually smaller, and in an alloy it also counts how the atoms share the space.", "Our own script averages the atoms' charges, and gives any maximum of the density on a bond between two like atoms of a non-metal or metalloid to those atoms.", "Electrons between the atoms, as in an electride, count as an atom's unless the density has a maximum there.", "The values leave out spin–orbit coupling."], "values": {"mean_charges_e": {"La": 1.32, "Y": 1.65, "Mg": 1.43, "Ir": -2.62, "Pt": -3.34}, "mean_basin_volumes_Å3": {"La": 22.4, "Y": 16.3, "Mg": 7.3, "Ir": 36.4, "Pt": 42.5}}, "structure": {"cell": {"a": 4.107, "b": 13.022, "c": 7.41}, "sites": [["La", "4d", 0, 0.2106, 0], ["Y", "2a", 0, 0, 0.3742], ["Mg", "2b", 0.5, 0, 0.0334], ["Mg", "4e", 0.5, 0.1169, 0.6641], ["Ir", "4e", 0.5, 0.1627, 0.2861], ["Pt", "2a", 0, 0, 0.7803]], "relaxed_in": "r²SCAN", "starting_structure": "a calculated one from the Open Quantum Materials Database"}, "ground_state": {"method": "r²SCAN", "program": "our DFT code", "energy_above_hull_meV_per_atom": 0, "magnetic_order": "none"}, "run_times": {"this_property": ["Our DFT code, r²SCAN single point with Bader charges (9 atoms, 480 k-points): 55 s on 4 vCPUs (AMD EPYC)."]}}